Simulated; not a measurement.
{"formula": "LiTiS2", "space_group": "P-3m1", "property": "band gap", "method": {"name": "HSE06, without phonons or spin–orbit coupling", "program": "dft", "known_error": "In our tests on 44 magnetic insulators of 3d metals, HSE06 missed the measured gap, mostly an edge of absorption, by 0.7 eV on average, and was usually too wide."}, "notes": ["The least direct gap is taken within one spin.", "HSE06's band edges were sought on its k-mesh, at points where the ground state's bands lie at or near their edges, and where its own levels pointed to a narrower gap. So a place that symmetry doesn't fix is usually taken from those bands, and is only rough.", "HSE06 can hold up moments and open a false gap in a compound that is really a metal, as many with one d electron or a mixed valence are.", "Coordinates of k are in the reciprocal axes of the conventional cell.", "The remaining notes are on the crystal's structure and ground state.", "Without a U, r²SCAN can turn an insulating sulfide or selenide with moments into a metal, as r²SCAN did GaV₄S₈ in our tests, though most such metals had no gap in HSE06 either.", "r²SCAN can give a metal moments that are too large, or that the real one lacks, and can choose the wrong order."], "caution": "The crystal's structure or ground state is in some doubt; see the notes after the results.", "structure": {"cell": {"a": 3.479, "c": 6.158}, "sites": [["Li", "1a", 0, 0, 0], ["Ti", "1b", 0, 0, 0.5], ["S", "2d", "1/3", "2/3", 0.2647]], "relaxed_in": "r²SCAN", "starting_structure": "a measured one from the Crystallography Open Database"}, "values": {"band_gap_eV": 0.88, "gap_type": "between opposite spins", "valence_top_at": "near k = (0.08, 0.08, 0.5)", "conduction_bottom_at": "L", "least_direct_gap_eV": 1.49, "least_direct_gap_at": "near k = (0, 0.08, 0.49)", "sizes_of_the_largest_moments_within_atomic_spheres_μB": {"Ti": 0.77}}, "ground_state": {"method": "r²SCAN", "program": "dft", "energy_above_hull_meV_per_atom": 0, "band_gap_eV": 0.0, "magnetic_order": "ferromagnetic", "kind_of_order_is_decided_in_this_method": false}, "notes_on_the_results": {"notes": ["The valence top is in the majority spin, and the conduction bottom in the other.", "The structure was relaxed as a metal's, since r²SCAN leaves it no gap.", "The remaining notes are on the crystal's structure and ground state.", "The magnetic order is undecided, since the lowest states are too close to rank with confidence."]}, "run_times": {"this_property": ["HSE06 single point with band energies, 5 runs (4 atoms, 288 k-points, spin-polarised): from 15 s (bands at 10 k-points) to 20 s (bands at 11 k-points) on 16 vCPUs (AMD EPYC), summing to 85 s.", "PBEsol+U single point, 2 runs (4 atoms, 75 k-points, spin-polarised): 4 s each on 4 vCPUs (AMD EPYC).", "PBEsol+U search for the lowest filling of the orbitals (4 atoms, 75 k-points, spin-polarised, light settings): 6 s on 4 vCPUs (AMD EPYC).", "HSE06 single point with band energies (4 atoms, 288 k-points, bands at 3 k-points, spin-polarised): 59 s on 16 vCPUs (AMD EPYC).", "Together these used 39 vCPU-minutes."]}}